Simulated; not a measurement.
{"formula": "HfRuZn4", "space_group": "F-43m", "property": "Bader charges", "method": {"name": "r²SCAN, with Bader's analysis of the density", "program": "our DFT code", "known_error": "In our tests on over 100 crystals, our DFT code's and VASP's mean charges of an element differed by 0.01 e in the median, and by about 0.3 e at most, in perchlorates, where our DFT code's match a calculation with all the electrons."}, "notes": ["A Bader charge is not an oxidation state: in a salt it's usually smaller, and in an alloy it also counts how the atoms share the space.", "Our own script averages the atoms' charges, and gives any maximum of the density on a bond between two like atoms of a non-metal or metalloid to those atoms.", "The values leave out spin–orbit coupling.", "The remaining notes are on the crystal's structure and ground state.", "In an intermetallic compound, boride, carbide or silicide of a transition metal, the gap in r²SCAN can be too wide as well as too narrow."], "structure": {"cell": {"a": 6.984}, "sites": [["Hf", "4a", 0, 0, 0], ["Ru", "4c", 0.25, 0.25, 0.25], ["Zn", "16e", 0.6244, 0.6244, 0.6244]], "relaxed_in": "r²SCAN", "starting_structure": "a calculated one from the Open Quantum Materials Database"}, "values": {"mean_charges_e": {"Hf": 1.61, "Ru": -0.86, "Zn": -0.19}, "mean_basin_volumes_Å3": {"Hf": 13.8, "Ru": 20.0, "Zn": 12.9}}, "ground_state": {"method": "r²SCAN", "program": "our DFT code", "energy_above_hull_meV_per_atom": 0, "magnetic_order": "none"}, "run_times": {"this_property": ["Our DFT code, r²SCAN single point with Bader charges (6 atoms, 432 k-points): 10 s on 4 vCPUs (AMD EPYC)."]}}